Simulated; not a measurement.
{"property": "how strain changes a point defect's energies", "host": "fcc Cu", "formula": "Cu", "defect": "Co on a site of Cu", "symbol": "Co_Cu", "method": "Plane-wave PAW DFT, in a supercell of 108 sites with 6×6×6 k-points, Methfessel–Paxton smearing of 0.2 eV and the defect's own symmetry, at 0 K and without vibrations, dispersion or spin–orbit coupling. It started on that site and was rattled and relaxed, and no other site was searched. PBEsol relaxed the atoms to 0.005 eV/Å without strain, and to 0.01 at each strain of the series. r²SCAN and RPBE each moved the atoms again, without strain. Each method has its own lattice and elastic constants, and its cutoff's middle is 390 eV in PBEsol, 570 eV in r²SCAN and 390 eV in RPBE. Each relaxed cell was searched for lower electronic states of that symmetry. A strained one starts from the unstrained structure and magnetic order, so another form may come lower under strain. Dipoles come from the stress less the perfect supercell's, averaged over the defect's own symmetry.", "known_error": "On about 4×4×4 k-points the main method (PBEsol, or RPBE in Fe, Co and Ni) missed 63 measured volumes of solutes and vacancies in elemental metals by just over 25% of their mean size on average, with every clear sign right, which narrowly fails a mark that was set beforehand. It was worst in iron and for both vacancies that were checked, whose contractions came out about twice the measured ones. No compound was checked. The series' departures from straight lines depend on the k-mesh, and are unsure.", "definitions": "Strain and stress are positive in tension. The conventional cell's a lies along x and its b in the plane of x and y, and tensors are listed as xx, yy, zz, yz, xz and xy. The elastic dipole is minus the formation energy's slope in the strain, with the atoms' chemical potentials fixed. The relaxation volume is that energy's slope in the pressure, where 1 Å³ is 6.24 meV/GPa. It's the crystal's change of volume at a fixed number of sites. An atom's listed neighbours are only its nearest, and may leave out bonds that are over about a tenth longer. Under biaxial strain the crystal is a film on the named plane with a free face, and under uniaxial stress a bar along the named direction with free sides, both by linear elasticity.", "notes": [], "host_crystal": {"space_group": "Fm-3m", "a_b_c_Å": {"PBEsol": [3.563, 3.563, 3.563], "r²SCAN": [3.576, 3.576, 3.576], "RPBE": [3.673, 3.673, 3.673]}, "volume_per_atom_Å3": {"PBEsol": 11.31, "r²SCAN": 11.43, "RPBE": 12.39}, "bulk_modulus_GPa": {"PBEsol": 168, "r²SCAN": 162, "RPBE": 124}, "elastic_constants_in_PBEsol_GPa": {"C11": 210, "C12": 148, "C44": 93}}, "structure_in_PBEsol": {"point_group_within_0.04_Å": "m-3m", "in_words": "One Co has 12 Cu at 2.51 Å, and lies on a site of Cu, which in the perfect crystal has 12 neighbours at a mean 2.52 Å. The largest moments, in μB, are 0.99 on Co.", "nearest_atoms_Å": ["Co 0.00 0.00 0.00", "Cu 1.77 1.77 0.00", "Cu 1.77 0.00 1.77", "Cu 1.77 0.00 -1.77", "Cu -1.77 1.77 0.00", "Cu -1.77 -1.77 0.00", "Cu 0.00 -1.77 -1.77", "Cu -1.77 0.00 1.77", "Cu 0.00 1.77 1.77", "Cu 0.00 -1.77 1.77", "Cu 1.77 -1.77 0.00", "Cu -1.77 0.00 -1.77", "Cu 0.00 1.77 -1.77"]}, "change_in_the_cell's_moment_μB": {"PBEsol": 0.9, "r²SCAN": 1.8, "RPBE": 1.4}, "guest's_moment_μB": {"PBEsol": 1.0, "r²SCAN": 1.8, "RPBE": 1.5}, "Bader_charges_and_volumes_in_PBEsol": "Co +0.03 e and 11.3 Å³", "elastic_dipole_eV": {"PBEsol": [-1.2, -1.2, -1.2, 0.0, 0.0, 0.0], "r²SCAN": [0.5, 0.5, 0.5, 0.0, 0.0, 0.0], "RPBE": [-0.7, -0.7, -0.7, 0.0, 0.0, 0.0]}, "relaxation_volume_Å3": {"PBEsol": -1.2, "r²SCAN": 0.5, "RPBE": -0.9}, "slopes_of_the_formation_energy": {"meV_per_%_of_biaxial_strain": {"(1 1 1)": {"PBEsol": 16, "r²SCAN": -7, "RPBE": 9}}, "meV_per_%_of_strain_under_uniaxial_stress": {"[1 0 0]": {"PBEsol": 2, "r²SCAN": -1, "RPBE": 1}}}, "agreement_of_the_methods": "Each of the defect's volumes and slopes has 3 methods. Of the 2 that aren't close to zero, they differ on the sign of 2 (the volume of the defect and the biaxial slope for the defect on (1 1 1)), and their range is a median 143% of the largest size. With PBEsol on 8×8×8 k-points, the relaxation volume of the defect is -1.2 Å³ against -1.2, which differs by 0% of the host's volume per atom. Its dipole's components change by up to 0.0 eV and its principal values by 0.0, of at most 1.2.", "series_in_PBEsol": {"hydrostatic_pressure": {"volume_change_%": [-1.5, 0.0, 1.5], "pressure_GPa": [2.62, 0.0, -2.42], "defect": {"change_in_formation_energy_meV": [-19, 0, 18], "mean_distance_from_Co_to_its_12_nearest_Cu_Å": [2.493, 2.506, 2.518]}}, "biaxial_strain_on_(1 1 1)": {"strain_%": [-2.0, -1.0, 0.0, 1.0, 2.0], "stress_GPa": [-7.39, -3.45, 0.0, 3.0, 5.59], "volume_change_per_unit_strain": 1.28, "defect": {"change_in_formation_energy_meV": [-33, -16, 0, 16, 32], "mean_distance_from_Co_to_its_12_nearest_Cu_Å": [2.485, 2.495, 2.506, 2.516, 2.526]}}, "uniaxial_stress_along_[1 0 0]": {"strain_%": [-1.0, 0.0, 1.0], "stress_GPa": [-0.84, 0.0, 0.92], "volume_change_per_unit_strain": 0.17, "defect": {"change_in_formation_energy_meV": [-3, 0, 2], "mean_distance_from_Co_to_its_12_nearest_Cu_Å": [2.504, 2.506, 2.507]}}}, "run_times": ["PBEsol relaxation, in the DFT code (108 atoms): 51 s on 32 vCPUs (AMD EPYC).", "PBEsol relaxation and search for lower states of the perfect supercell, in the DFT code, 2 runs (108 atoms): 97 to 229 s each on 16 vCPUs (AMD EPYC).", "PBEsol relaxation and search for lower states, in the DFT code, 2 runs (108 atoms): 142 to 243 s each on 32 vCPUs (AMD EPYC).", "PBEsol relaxations and searches for lower states under strain of the perfect supercell, in the DFT code, 3 runs (108 atoms): 188 to 778 s each on 16 vCPUs (AMD EPYC).", "PBEsol relaxations and searches for lower states under strain, in the DFT code, 3 runs (108 atoms): 249 to 812 s each on 32 vCPUs (AMD EPYC).", "r²SCAN relaxation and search for lower states of the perfect supercell, in the DFT code (108 atoms): 183 s on 16 vCPUs (AMD EPYC).", "r²SCAN relaxation and search for lower states, in the DFT code (108 atoms): 252 s on 32 vCPUs (AMD EPYC).", "RPBE relaxation and search for lower states of the perfect supercell, in the DFT code (108 atoms): 114 s on 16 vCPUs (AMD EPYC).", "RPBE relaxation and search for lower states, in the DFT code (108 atoms): 137 s on 32 vCPUs (AMD EPYC)."]}